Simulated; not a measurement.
{"formula": "C17H17FO2", "space_group": "P-1", "property": "Bader charges", "method": {"name": "r²SCAN+rVV10, with Bader's analysis of the density", "program": "our DFT code", "known_error": "In our tests on over 100 crystals, our DFT code's and VASP's mean charges of an element differed by 0.01 e in the median, and by about 0.3 e at most, in perchlorates, where our DFT code's match a calculation with all the electrons."}, "notes": ["Sites are numbered by element in the order of the structure's list, and are given only where an element's atoms differ by 0.05 e or more.", "A Bader charge is not an oxidation state: in a salt it's usually smaller, and in an alloy it also counts how the atoms share the space.", "Our own script averages the atoms' charges, and gives any maximum of the density on a bond between two like atoms of a non-metal or metalloid to those atoms.", "The remaining notes are on the crystal's structure and ground state.", "In a crystal of molecules, the gap in r²SCAN+rVV10 was typically 35 to 45% narrower than by G₀W₀ in our tests."], "structure": {"cell": {"a": 8.239, "b": 8.444, "c": 10.626, "alpha": 71.43, "beta": 80.55, "gamma": 66.27}, "sites": [["C", "2i", 0.0075, 0.3039, 0.166], ["C", "2i", 0.0308, 0.6093, 0.1884], ["C", "2i", 0.0736, 0.7557, 0.2], ["C", "2i", 0.1321, 0.3778, 0.8439], ["C", "2i", 0.1377, 0.5339, 0.854], ["C", "2i", 0.1243, 0.8456, 0.4315], ["C", "2i", 0.1691, 0.2959, 0.1966], ["C", "2i", 0.181, 0.4503, 0.209], ["C", "2i", 0.2255, 0.5112, 0.4939], ["C", "2i", 0.2538, 0.6737, 0.3998], ["C", "2i", 0.2617, 0.6752, 0.2507], ["C", "2i", 0.3239, 0.3493, 0.4774], ["C", "2i", 0.3406, 0.4794, 0.2353], ["C", "2i", 0.3637, 0.8286, 0.0174], ["C", "2i", 0.366, 0.79, 0.1648], ["C", "2i", 0.4484, 0.3422, 0.3574], ["C", "2i", 0.4476, 0.8472, 0.6561], ["H", "2i", -0.0064, 0.1856, 0.1566], ["H", "2i", -0.0133, 0.8653, 0.4232], ["H", "2i", 0.1268, 0.5301, 0.5746], ["H", "2i", 0.1472, 0.9648, 0.3674], ["H", "2i", 0.1401, 0.8355, 0.5342], ["H", "2i", 0.248, 0.2536, 0.8583], ["H", "2i", 0.242, 0.9445, 0.9824], ["H", "2i", 0.2823, 0.1699, 0.2085], ["H", "2i", 0.3128, 0.2266, 0.5448], ["H", "2i", 0.3583, 0.718, -0.0115], ["H", "2i", 0.3884, 0.6624, 0.4119], ["H", "2i", 0.3623, 0.926, 0.5716], ["H", "2i", 0.3623, 0.8472, 0.7464], ["H", "2i", 0.4309, 0.474, 0.1477], ["H", "2i", 0.4766, 0.8633, 0.9683], ["H", "2i", 0.467, 0.0818, 0.3444], ["H", "2i", 0.4539, 0.603, 0.6349], ["O", "2i", 0.0216, 0.085, 0.8266], ["O", "2i", 0.4418, 0.8518, 0.2139], ["F", "2i", 0.2917, 0.5298, 0.8869]], "relaxed_in": "r²SCAN+rVV10", "starting_structure": "a measured one from the Crystallography Open Database"}, "values": {"mean_charges_e": {"C": 0.13, "H": 0.05, "O": -1.2, "F": -0.7}, "charges_of_unlike_sites_e": {"C1": -0.01, "C2": -0.04, "C3": 1.02, "C4": 0.02, "C5": 0.45, "C6": -0.01, "C7": -0.02, "C8": -0.03, "C9": -0.08, "C10": 0.03, "C11": -0.04, "C12": -0.07, "C13": 0.03, "C14": -0.08, "C15": 1.03, "C16": 0.06, "C17": -0.02, "H1": 0.13, "H2": 0.01, "H3": 0.05, "H4": 0.02, "H5": 0.01, "H6": 0.13, "H7": 0.1, "H8": 0.09, "H9": 0.05, "H10": 0.04, "H11": 0.06, "H12": 0.01, "H13": 0.02, "H14": 0.04, "H15": 0.06, "H16": 0.01, "H17": 0.01}, "mean_basin_volumes_Å3": {"C": 9.2, "H": 6.5, "O": 18.4, "F": 15.0}}, "ground_state": {"method": "r²SCAN+rVV10", "program": "our DFT code", "energy_above_hull_meV_per_atom": 188, "magnetic_order": "none"}, "notes_on_the_results": {"notes": ["The remaining notes are on the crystal's structure and ground state.", "Its volume ends 7% smaller than in the measured structure from which it began. The calculation leaves out thermal and zero-point expansion."]}, "run_times": {"this_property": ["Our DFT code, r²SCAN+rVV10 single point with Bader charges (74 atoms, 75 k-points): 62 s on 16 vCPUs (Intel Xeon)."]}}